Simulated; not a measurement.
{"formula": "RbZn4As3", "space_group": "P4/mmm", "property": "dielectric response", "method": {"name": "r²SCAN perturbation theory, at 0 K", "program": "dft", "known_error": "In our tests against measurements, in r²SCAN, electronic permittivities were typically 5% off (81 crystals)."}, "caution": "Some of these results are doubtful; see the notes after them.", "structure": {"cell": {"a": 4.147, "c": 10.429}, "sites": [["Rb", "1a", 0, 0, 0], ["Zn", "4i", 0, 0.5, 0.3426], ["As", "1b", 0, 0, 0.5], ["As", "2h", 0.5, 0.5, 0.2109]], "relaxed_in": "r²SCAN", "starting_structure": "a measured one from the Crystallography Open Database"}, "values": {"static_permittivity": null, "electronic_permittivity": null, "ionic_permittivity": null, "refractive_index": null, "principal_refractive_indices": null, "birefringence": null, "reflectance_below_the_gap": null, "electronic_polarisability_Å3_per_formula_unit": null, "static_permittivity_tensor": null, "electronic_permittivity_tensor": null, "born_charges_e": null, "infrared_active_frequencies_cm-1": null, "permittivity_that_each_adds": null, "other_optical_frequencies_cm-1": null, "highest_polar_longitudinal_frequency_cm-1": null}, "ground_state": {"method": "r²SCAN", "program": "dft", "energy_above_hull_meV_per_atom": 0, "magnetic_order": "none"}, "notes_on_the_results": {"notes": ["The k-mesh may be coarse for the vibrations. It wasn't refined further, since a small error in their forces would change the static permittivity by under 4%.", "The numbers that follow are only as calculated, and are too unsure to count as results. In r²SCAN the least direct gap is only 0.30 eV, just under our limit of 0.3 eV, below which the response to a field may not be converged.", "Electronic permittivity ε∞, with the ions held: 11.25 in the plane of a and b and 7.15 along c, with a mean of 9.88. Well below the gap and above the vibrations, the mean gives a refractive index of 3.144, and the birefringence is 0.679, with the lower index for a field along c. The least direct gap is only 0.30 eV in r²SCAN, whose gaps are usually too narrow, so the electronic permittivity and the figures that grow with it may be too large. In our tests r²SCAN's ε∞ was 7% above measurement in GaAs, but 29% in Cu₂O, whose band edge has d states.", "Born charges in e, as means over directions: Rb +1.59 (principal values +1.19, +1.19 and +2.39), Zn +1.81 (principal values +0.76, +2.19 and +2.48), As1 −3.70 (principal values −4.51, −4.51 and −2.07), As2 −2.57 (principal values −3.01, −3.01 and −1.68).", "Static permittivity, with the ions free and the cell held: 28.2 in the plane of a and b and 13.3 along c, with a mean of 23.2. Of the 13.3 that the ions add to the mean permittivity, 9.56 comes from the vibration at 108 cm⁻¹ (kinetic energy 53% As and 47% Zn), 1.78 from that at 71 cm⁻¹ (84% Rb and 11% As) and 1.08 from that at 203 cm⁻¹ (59% Zn and 41% As). The lowest vibration that adds 0.1 or more is at 35 cm⁻¹ (50% As, 34% Zn and 16% Rb), and adds 0.30. The polar vibrations' mean frequency, weighted by what each adds and taken over inverse squares, is 93 cm⁻¹.", "Optical vibrations at Γ, without the longitudinal shift, in cm⁻¹: 35* (×2), 55 (×2), 61* (×2), 71*, 98, 107, 108* (×2), 109 (×2), 129, 191*, 202 (×2), 203* (×2), 220*, 233. Those marked * are infrared-active. The lowest optical vibration's kinetic energy is 50% As, 34% Zn and 16% Rb, and the highest one's 50% Zn and 50% As. With the field that a long polar wave brings, the polar vibrations reach 232 cm⁻¹ at most, so the highest frequency is still the 233 of one that isn't polar.", "The remaining notes are on the crystal's structure and ground state.", "Learned potentials relaxed some other structures of this formula and put them higher, and DFT didn't calculate them, so one may still be lower.", "In r²SCAN, a gap as narrow as this crystal's is often half the real one, or less."]}, "run_times": {"this_property": ["r²SCAN DFPT Γ-point phonons, permittivity and Born charges with their ground state (8 atoms, 256 k-points, further k-points of its own for the field's response): 65 s on 16 vCPUs (AMD EPYC)."]}}